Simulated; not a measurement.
{"formula": "Ti4C3Sb", "space_group": "P6_3/mmc", "property": "Mössbauer parameters", "of": {"nucleus": "121Sb"}, "method": {"name": "r²SCAN", "program": "dft", "known_error": "In our tests its isomer shifts missed 16 measured ones by 0.5 mm/s on average, and its quadrupole couplings missed 83 measured ones of various elements, three of them Sb's, by 10% in the median."}, "notes": ["The parameters are for atoms at rest. Velocities are for the γ ray of 37.13 keV. The coupling is eQVzz, for the ground level's tabulated quadrupole moment Q of −543 mb (Stone, IAEA, INDC(NDS)-0833, 2021).", "The isomer shift is against InSb, from the density at the nucleus by a straight line that is fitted to the measured shifts of 16 sites. In our tests that line put InSb itself at +0.47 mm/s, and not at zero. How well it ranks similar crystals hasn't been tested.", "Spin–orbit coupling is left out, which can move the gradients at and beside Sb. In our tests it moved some heavy elements' by next to nothing, and Bi's in Bi₂Se₃ by over half."], "structure": {"cell": {"a": 3.145, "c": 23.22}, "sites": [["Ti", "4e", 0, 0, 0.1533], ["Ti", "4f", "1/3", "2/3", 0.0512], ["C", "2a", 0, 0, 0], ["C", "4f", "1/3", "2/3", 0.6082], ["Sb", "2c", "1/3", "2/3", 0.25]], "relaxed_in": "r²SCAN", "starting_structure": "a calculated one from the Open Quantum Materials Database"}, "values": {"sites": {"Sb": {"isomer_shift_mm_per_s": -0.1, "quadrupole_coupling_mm_per_s": 11.85, "Vzz_1e21_V_per_m2": -27.0, "asymmetry": 0, "Vzz_axis": "along c"}}}, "ground_state": {"method": "r²SCAN", "program": "dft", "energy_above_hull_meV_per_atom": 4, "magnetic_order": "none"}, "notes_on_the_results": {"notes": ["By Löwdin's projections, Sb's valence shell holds 1.63 s and 3.57 p electrons, of which the p orbital along the axis of Vzz holds 1.39 electrons, and the two across it 1.09 each on average. These counts move charge from anions to cations, so they compare only between sites with like neighbours, and to about 0.03 electron. In our tests such counts followed large changes of a gradient, but not always those of about 10%. In a few test crystals an s electron was worth about −19 mm/s of shift, and a p electron +1."]}, "run_times": {"this_property": ["r²SCAN single point with electric field gradients, 2 runs (16 atoms): 9 s (768 k-points) and 11 s (1,200 k-points) on 16 vCPUs (AMD EPYC).", "r²SCAN single point (16 atoms, 768 k-points): 11 s on 16 vCPUs (AMD EPYC).", "Together these used 8.3 vCPU-minutes."]}}